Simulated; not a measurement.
{"formula": "VPd14Ag", "space_group": "P4/mmm", "property": "magnetic ground state among collinear orders", "method": {"name": "r²SCAN", "program": "dft", "known_error": "On metals of V to Ni other than oxides and halides in our tests, it told rightly whether a magnet has a net moment or is an antiferromagnet in 82 of 96, made strong magnets' net moments 14% too large on average, and gave moments to 13 of 22 that have no magnetic order. Its competing phases and elements may have used any of our builds. Put on one zero, their energies agreed within 0.13 meV per atom in nine of ten, but about one magnetic run in fifty ended in another state."}, "notes": ["The moments are spins alone, and a site's is that within a sphere whose radius is about 0.4 of its atom's shortest bond.", "A label such as Pd1 counts that element's sites, in the structure's order.", "Moments that are too large can reverse the polarisation's sign, as they do in iron.", "In our tests r²SCAN made most magnetic metals' net moments too large, a few by over half. A weak moment can be several times too large, and even a large one may not be real."], "caution": "Some of these results are doubtful; see the notes after them.", "values": {"magnetic_order": "ferrimagnetic", "kind_of_order_is_decided_in_this_method": true, "net_moment_μB_per_formula_unit": 0.57, "magnetisation_T": 0.028, "site_moments_μB": {"V": -1.63, "Pd1": 0.1, "Pd2": 0.16, "Pd3": 0.22, "Pd4": 0.17, "Pd5": 0.19}, "spin_polarisation_at_fermi_level_percent": -42, "list_of_orders": [{"order": "parallel spins on V", "energy_meV_per_magnetic_atom": 0}, {"order": "spins opposed in none of the V–V pairs at 5.55 Å and half at 7.77 Å", "energy_meV_per_magnetic_atom": 17.6}, {"order": "spins opposed in none of the V–V pairs at 5.55 Å and all at 7.77 Å", "energy_meV_per_magnetic_atom": 35}, {"order": "spins opposed in half of the V–V pairs at 5.55 Å and none at 7.77 Å", "energy_meV_per_magnetic_atom": 61}, {"order": "spins opposed in all of the V–V pairs at 5.55 Å and all at 7.77 Å", "energy_meV_per_magnetic_atom": 76}]}, "structure": {"cell": {"a": 5.547, "c": 7.774}, "sites": [["V", "1a", 0, 0, 0], ["Pd", "1b", 0, 0, 0.5], ["Pd", "1d", 0.5, 0.5, 0.5], ["Pd", "2e", 0, 0.5, 0.5], ["Pd", "2f", 0, 0.5, 0], ["Pd", "8r", 0.2453, 0.2453, 0.2463], ["Ag", "1c", 0.5, 0.5, 0]], "relaxed_in": "r²SCAN", "starting_structure": "a calculated one from the Alexandria database"}, "ground_state": {"method": "r²SCAN", "program": "dft", "energy_above_hull_meV_per_atom": 20}, "notes_on_the_results": {"notes": ["By their coarse meshes of k-points, the list's energies can be several meV off.", "The polarisation is averaged over about 0.1 eV, and is negative since it favours the minority spin.", "The largest moments, on V, are outweighed by an opposed spin that is spread over the other atoms and between them.", "This is the lowest state found from eight collinear starts. The list's distances and energies, per V, are from rougher runs with fewer k-points, on the structure relaxed from parallel spins. With the full k-points, and relaxed only where that promised a gain, the best other state of short period whose large spins aren't parallel (spins opposed in none of the pairs at 5.55 Å and all at 7.77 Å) lies 24 meV per V higher. An order that turns over less often, as with two layers up and two down, or unevenly, as with one spin in four, lies closer to parallel spins, at +17.6 meV per V with the full k-points, but isn't counted as the best other state. The list leaves out further states, from +69 up."]}}